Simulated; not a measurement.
{"material": "amorphous SiO₂/largely crystalline HfO₂ with an oxide layer of 50% Li and 50% Lu", "family": "dipole layers between amorphous silica and largely crystalline hafnia", "design": {"dopant": "Li", "codopant": "Lu", "share": 50}, "added_cations_1e14_per_cm2": {"Li": 3.63, "Lu": 3.63}, "method": "Learned potentials made this structure. NEP89 quenched the two films, and PET-MAD relaxed them, and then, with every mass set to 25 u, melted the middle of the stack at 5000 K, held it at 3200 K for 4.5 ps, cooled it to 1400 K in 9 ps and then to 100 K, and relaxed it. r²SCAN at 500 eV (PAW, Γ point, dipole correction) then relaxed it for up to 12 steps, towards 0.12 eV/Å. Atoms tagged 0 stayed where the potentials put them, and those tagged 2 moved as one body. The undoped stacks' and crystalline oxides' values were calculated beforehand in the DFT code, with the same PAW files. A threshold shift is the vacuum step of a blank, which is the same stack with a layer of HfO₂, less this stack's.", "check_against_measurements": "This method missed its check: for six elements, differences between mean shifts were 0.32 V off, where 0.25 was allowed and predicting no change gives 0.44. That supports a large change's direction, and not its size. The other quantities are unchecked. No measured shift was compared for Li. No measured shift was compared for Lu.", "limits": "There is no silicon channel, gate metal or fixed charge, and the layer was put at the interface by hand. The potentials have no explicit long-range electrostatics. PET-MAD's energies favour large dipoles more than r²SCAN's do, so it probably exaggerates differences between layers. The slab's free faces can set its gap. The melt's height is fixed by an assumed volume for each oxide, which the added thickness mostly repeats.", "note": "This is one small glass. Its step scatters from glass to glass by 0.6 to 1.2 V, depending on the layer, so only the mean of many is a prediction. A state's shares are as the DFT code divides it among the atoms, and another division would give other shares.", "zero_of_the_shifts": "The blank only adds HfO₂ to HfO₂, which should shift nothing, yet its vacuum step lies 0.26 ± 0.05 V from that of the stack with no layer, for an unknown cause. So the zero of these shifts is unsure by about that much, and those from the blank were mostly more negative than the measured ones.", "threshold_shift_of_all_cells_V": {"mean": -0.632, "standard_error": 0.084, "cells": 128, "mean_from_the_stack_with_no_layer": -0.367}, "r2SCAN": {"vacuum_step_hafnia_less_silica_eV": -1.774, "slab_gap_eV": 3.384, "highest_filled_state_shares": {"Si": 0.04, "O": 0.79, "Hf": 0.0, "Li": 0.0, "Lu": 0.17}, "lowest_empty_state_shares": {"Si": 0.0, "O": 0.4, "Hf": 0.6, "Li": 0.0, "Lu": 0.0}, "threshold_shift_V": 0.356, "largest_force_left_eV_per_angstrom": 0.061, "dopants": {"Li": {"effective_coordination_number": 3.12, "oxygen_bond_angstrom": 2.001, "share_of_its_oxygens_on_Si": 0.71, "share_of_its_oxygens_on_Hf": 0.29}, "Lu": {"effective_coordination_number": 5.23, "oxygen_bond_angstrom": 2.196, "share_of_its_oxygens_on_Si": 0.6, "share_of_its_oxygens_on_Hf": 0.45}}, "Si_O_Si_bridges": 39, "oxygens_on_one_Si": 18, "O_O_bonds": 0}, "structure_from_the_learned_potentials": {"cell_angstrom": [10.5, 10.5, 28.0], "elements": "Si O O Si Si Si Si O O Si Si O Si O O O O O O Si O O Si O O O O Si O Si O Si O O O O O O Si O O O Si O Si O Si Si O Si O Si Si O O Si O O O O O O O Si O Si O O O O O O O O O Hf Hf Hf O O O Hf O Hf O Hf O Hf Hf Hf O O O Hf O O Hf Hf O O Hf Hf O O O Hf O O Hf O O Hf O O O O O Hf Hf O O Hf O O Hf O O Hf Hf O O O O O O O O O O O Hf O O O O Li Li Li Lu Lu O O O Lu O O Li Lu O O", "tags": "0001100000110101011101100110010111110111010011111000110111100100101010101212122222122221221121121121212111221112112121221122122221112112112111221111111111111111", "positions_angstrom": [[0.76, 0.581, 5.759], [4.452, 4.374, 7.925], [8.65, 3.185, 6.648], [9.552, 2.47, 14.102], [9.765, 4.557, 10.415], [4.683, 7.5, 6.458], [5.706, 1.906, 5.851], [0.191, 9.733, 6.465], [2.17, 0.05, 5.106], [8.631, 1.666, 6.059], [7.093, 6.182, 10.694], [4.602, 7.96, 10.349], [9.533, 9.768, 7.608], [6.534, 4.27, 15.455], [4.379, 6.017, 5.845], [10.176, 3.134, 10.972], [1.183, 1.844, 6.684], [0.216, 8.766, 14.329], [8.372, 5.156, 11.013], [6.406, 2.999, 14.424], [5.341, 3.475, 5.587], [3.569, 1.111, 9.437], [5.115, 5.179, 12.655], [3.704, 10.429, 7.361], [3.813, 7.754, 7.814], [2.642, 9.462, 13.584], [0.56, 5.509, 10.875], [9.352, 4.511, 7.252], [2.787, 3.875, 5.948], [0.664, 2.277, 11.946], [4.206, 8.718, 5.468], [6.26, 1.58, 18.351], [10.35, 9.961, 9.051], [5.335, 1.83, 14.697], [5.891, 3.768, 13.051], [4.03, 1.357, 12.136], [7.197, 1.58, 5.308], [5.805, 10.292, 9.097], [3.335, 4.231, 9.111], [5.733, 5.396, 11.117], [8.646, 0.603, 7.301], [3.631, 3.394, 10.461], [1.56, 3.396, 6.895], [2.054, 3.38, 8.441], [3.51, 7.358, 9.397], [1.764, 3.091, 12.793], [0.888, 7.134, 10.806], [1.225, 8.94, 13.055], [1.964, 7.829, 9.821], [7.62, 7.162, 7.607], [9.89, 1.242, 5.066], [4.726, 0.668, 8.391], [3.259, 1.844, 10.849], [1.636, 1.476, 10.874], [8.622, 8.436, 7.604], [9.836, 9.404, 10.581], [7.167, 6.734, 9.133], [0.501, 9.656, 11.741], [6.624, 3.048, 17.798], [9.582, 4.357, 8.848], [0.354, 4.46, 6.616], [9.954, 7.764, 10.423], [4.675, 0.869, 5.131], [4.265, 4.461, 6.3], [8.386, 9.918, 10.791], [3.661, 10.243, 5.736], [3.147, 5.754, 9.539], [8.454, 5.859, 7.023], [1.328, 7.34, 12.4], [5.608, 1.663, 7.468], [7.918, 2.39, 14.216], [6.298, 7.531, 6.72], [2.258, 8.64, 19.282], [6.476, 1.647, 22.932], [1.683, 3.04, 17.77], [5.038, 1.646, 21.406], [6.034, 8.768, 16.904], [10.294, 5.141, 21.402], [6.15, 10.394, 21.119], [8.921, 5.14, 22.87], [3.624, 6.901, 20.927], [10.288, 1.645, 21.403], [9.92, 5.139, 19.278], [5.036, 8.647, 21.412], [3.622, 10.399, 20.924], [7.623, 10.394, 22.504], [8.882, 3.385, 20.919], [3.275, 3.764, 18.767], [7.626, 6.893, 22.505], [7.627, 3.39, 22.502], [6.756, 0.255, 17.54], [10.0, 7.101, 17.284], [3.665, 8.651, 22.884], [3.521, 10.21, 18.759], [4.738, 1.557, 19.031], [8.876, 6.895, 20.92], [0.893, 8.812, 17.814], [8.534, 10.294, 18.828], [1.224, 8.646, 22.931], [5.145, 6.909, 17.215], [2.373, 6.895, 22.509], [8.484, 3.483, 18.856], [6.159, 3.394, 21.111], [9.913, 1.626, 19.179], [7.537, 8.489, 18.492], [0.295, 1.647, 17.277], [0.91, 3.393, 21.111], [6.482, 5.141, 22.932], [9.665, 7.339, 15.167], [2.222, 5.447, 18.739], [4.136, 3.957, 17.047], [2.375, 3.393, 22.505], [4.296, 9.832, 17.027], [9.808, 10.228, 17.294], [0.902, 6.895, 21.118], [9.99, 8.662, 19.342], [0.9, 10.396, 21.118], [8.717, 6.894, 18.857], [2.371, 10.396, 22.508], [8.917, 8.645, 22.875], [1.792, 0.191, 17.746], [3.562, 7.033, 18.671], [3.666, 1.646, 22.881], [3.632, 3.392, 20.923], [5.826, 4.927, 17.156], [6.151, 6.896, 21.121], [1.23, 5.143, 22.932], [10.287, 8.646, 21.404], [5.042, 5.143, 21.408], [7.444, 1.562, 19.473], [5.644, 6.364, 13.615], [5.309, 8.754, 15.012], [8.873, 10.396, 20.918], [4.773, 5.199, 19.256], [4.831, 8.659, 19.27], [6.477, 8.644, 22.934], [10.121, 1.488, 12.891], [8.573, 6.707, 13.735], [1.224, 1.649, 22.933], [7.724, 8.164, 15.68], [6.796, 7.905, 13.747], [0.62, 5.85, 15.226], [3.67, 5.144, 22.876], [8.916, 1.64, 22.877], [2.305, 7.596, 17.025], [3.711, 3.023, 13.201], [8.384, 4.947, 13.179], [1.601, 0.512, 9.147], [1.348, 5.102, 13.308], [0.634, 5.05, 17.293], [7.213, 7.459, 11.642], [6.154, 9.606, 12.78], [10.355, 1.887, 15.385], [4.59, 0.04, 13.778], [9.608, 3.451, 17.284], [3.538, 5.009, 12.936], [3.39, 8.346, 15.519], [6.361, 9.23, 10.736], [7.522, 5.35, 18.361], [9.91, 3.995, 13.669]]}, "structure_after_r2SCAN": {"cell_angstrom": [10.5, 10.5, 28.0], "elements": "Si O O Si Si Si Si O O Si Si O Si O O O O O O Si O O Si O O O O Si O Si O Si O O O O O O Si O O O Si O Si O Si Si O Si O Si Si O O Si O O O O O O O Si O Si O O O O O O O O O Hf Hf Hf O O O Hf O Hf O Hf O Hf Hf Hf O O O Hf O O Hf Hf O O Hf Hf O O O Hf O O Hf O O Hf O O O O O Hf Hf O O Hf O O Hf O O Hf Hf O O O O O O O O O O O Hf O O O O Li Li Li Lu Lu O O O Lu O O Li Lu O O", "tags": "0001100000110101011101100110010111110111010011111000110111100100101010101212122222122221221121121121212111221112112121221122122221112112112111221111111111111111", "positions_angstrom": [[0.76, 0.581, 5.759], [4.452, 4.374, 7.925], [8.65, 3.185, 6.648], [9.504, 2.568, 14.021], [9.737, 4.581, 10.41], [4.683, 7.5, 6.458], [5.706, 1.906, 5.851], [0.191, 9.733, 6.465], [2.17, 0.05, 5.106], [8.631, 1.666, 6.059], [7.066, 6.214, 10.681], [4.541, 7.989, 10.365], [9.533, 9.768, 7.608], [6.503, 4.385, 15.393], [4.379, 6.017, 5.845], [10.16, 3.155, 10.943], [1.183, 1.844, 6.684], [0.131, 8.857, 14.274], [8.342, 5.187, 11.006], [6.364, 3.091, 14.388], [5.341, 3.475, 5.587], [3.594, 1.094, 9.467], [5.052, 5.242, 12.612], [3.704, 10.429, 7.361], [3.813, 7.754, 7.814], [2.583, 9.505, 13.595], [0.521, 5.551, 10.879], [9.352, 4.511, 7.252], [2.787, 3.875, 5.948], [0.643, 2.308, 11.918], [4.206, 8.718, 5.468], [6.169, 1.789, 18.266], [10.337, 9.977, 9.048], [5.311, 1.924, 14.72], [5.818, 3.83, 13.018], [3.98, 1.417, 12.159], [7.197, 1.58, 5.308], [5.811, 10.252, 9.031], [3.326, 4.245, 9.099], [5.696, 5.44, 11.089], [8.646, 0.603, 7.301], [3.633, 3.41, 10.448], [1.56, 3.396, 6.895], [2.054, 3.38, 8.441], [3.48, 7.371, 9.386], [1.724, 3.132, 12.778], [0.845, 7.177, 10.784], [1.176, 8.998, 13.027], [1.921, 7.84, 9.782], [7.62, 7.162, 7.607], [9.89, 1.242, 5.066], [4.726, 0.668, 8.391], [3.243, 1.874, 10.842], [1.622, 1.507, 10.854], [8.622, 8.436, 7.604], [9.801, 9.446, 10.566], [7.154, 6.753, 9.128], [0.48, 9.715, 11.709], [6.512, 3.274, 17.752], [9.582, 4.357, 8.848], [0.354, 4.46, 6.616], [9.906, 7.804, 10.426], [4.675, 0.869, 5.131], [4.265, 4.461, 6.3], [8.358, 9.971, 10.792], [3.661, 10.243, 5.736], [3.121, 5.767, 9.526], [8.454, 5.859, 7.023], [1.286, 7.402, 12.379], [5.608, 1.663, 7.468], [7.875, 2.483, 14.171], [6.298, 7.531, 6.72], [2.164, 8.849, 19.173], [6.36, 1.865, 22.837], [1.61, 3.233, 17.715], [4.922, 1.864, 21.311], [5.944, 8.942, 16.848], [10.177, 5.359, 21.307], [6.034, 10.613, 21.024], [8.805, 5.358, 22.775], [3.508, 7.119, 20.832], [10.172, 1.864, 21.308], [9.81, 5.343, 19.191], [4.919, 8.865, 21.317], [3.506, 10.617, 20.829], [7.507, 10.612, 22.409], [8.766, 3.604, 20.824], [3.209, 3.964, 18.663], [7.51, 7.112, 22.409], [7.51, 3.609, 22.407], [6.674, 0.465, 17.459], [9.928, 7.288, 17.218], [3.548, 8.869, 22.789], [3.434, 10.43, 18.643], [4.646, 1.767, 18.946], [8.76, 7.114, 20.824], [0.807, 9.015, 17.716], [8.437, 10.508, 18.735], [1.108, 8.864, 22.836], [5.044, 7.099, 17.149], [2.257, 7.114, 22.414], [8.39, 3.695, 18.761], [6.043, 3.612, 21.016], [9.817, 1.841, 19.101], [7.439, 8.698, 18.435], [0.225, 1.843, 17.208], [0.793, 3.612, 21.016], [6.366, 5.36, 22.837], [9.571, 7.442, 15.111], [2.141, 5.64, 18.662], [4.049, 4.177, 16.935], [2.259, 3.612, 22.41], [4.22, 10.056, 16.921], [9.712, 10.445, 17.213], [0.786, 7.114, 21.023], [9.898, 8.878, 19.247], [0.784, 10.615, 21.023], [8.617, 7.108, 18.76], [2.255, 10.615, 22.413], [8.8, 8.864, 22.779], [1.708, 0.389, 17.648], [3.458, 7.232, 18.575], [3.55, 1.864, 22.785], [3.515, 3.61, 20.828], [5.748, 5.131, 17.035], [6.035, 7.115, 21.026], [1.113, 5.361, 22.836], [10.171, 8.864, 21.309], [4.926, 5.361, 21.312], [7.344, 1.772, 19.396], [5.546, 6.427, 13.593], [5.212, 8.823, 14.974], [8.756, 10.614, 20.822], [4.686, 5.403, 19.169], [4.73, 8.873, 19.168], [6.36, 8.863, 22.839], [10.077, 1.536, 12.859], [8.464, 6.759, 13.733], [1.108, 1.867, 22.838], [7.634, 8.281, 15.651], [6.7, 7.971, 13.723], [0.515, 5.96, 15.169], [3.554, 5.363, 22.781], [8.8, 1.859, 22.782], [2.213, 7.774, 16.934], [3.654, 3.092, 13.173], [8.317, 5.028, 13.119], [1.631, 0.431, 9.182], [1.291, 5.166, 13.258], [0.548, 5.23, 17.236], [7.167, 7.49, 11.638], [6.095, 9.685, 12.769], [10.338, 2.062, 15.315], [4.538, 0.126, 13.797], [9.514, 3.634, 17.195], [3.474, 5.069, 12.867], [3.295, 8.428, 15.415], [6.328, 9.264, 10.726], [7.438, 5.57, 18.234], [9.852, 4.083, 13.556]]}, "run_times": ["melt and quench of 2 cells with the learned potential PET-MAD, 64 runs (160 atoms): 1,886 to 5,383 s each on 4 vCPUs (AMD EPYC, Intel Xeon).", "r²SCAN relaxation, 128 runs (160 atoms): 102 to 1,441 s each on 16 vCPUs (AMD EPYC, Intel Xeon).", "HSE06 single point, 4 runs (160 atoms): 375 to 519 s each on 16 vCPUs (AMD EPYC)."]}